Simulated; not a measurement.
{"material": "amorphous B₀.₆Zn₀.₄O₀.₇₉N₀.₃₄ on Si", "family": "amorphous insulators on silicon, germanium and other cubic channels", "design": {"channel": "Si", "host": "B", "guest": "Zn", "share": 0.4, "nitrogen": 0.3}, "what": "band alignment of amorphous B₀.₆Zn₀.₄O₀.₇₉N₀.₃₄ and Si(001), as the mean of 10 stacks", "method": "A stack is periodic, with two abrupt interfaces on Si(001), and has no native oxide, interlayer, hydrogen or fixed charge. The insulator has just enough extra anions to take the electrons of the faces' cut bonds. The insulator was melted and quenched between the faces by the learned potential PET-MAD, with every mass set to 25 u, under restraints that keep the channel whole, its back bonds free of anions, the anions apart and the film unpolarised. Then r²SCAN relaxed it for up to about eight steps at one k-point, with the channel's inner planes held, and lined up the two sides by the potentials at their atoms. The insulator's edges are medians over 6 cells of the glass alone, which PET-MAD quenched and r²SCAN relaxed. They are from PBE0 with 1/ε∞ of exact exchange, in one snapshot of PET-MAD's zero-point and 300 K vibrations. The channel's edges are HSE06's at r²SCAN's lattice, with the valence edge raised as spin–orbit coupling raises r²SCAN's. The code is our DFT code, but for the channel's lattice and spin–orbit shift and the glass's ε∞, which are VASP's. The optical permittivity is from r²SCAN in VASP.", "check_against_measurements": {"summary": "This method failed its check, against internal photoemission from one group on 12 channels and photoemission from seven groups on silicon. Between channels, a change in the insulator's conduction edge over the channel's valence edge was 0.68 eV off (root mean square), where 0.5 was allowed and predicting no change gives 0.70. A change of insulator was 0.69 eV off for electrons, against 0.64, and 0.87 for holes, against 0.92. Without silica, both were about twice as far off as predicting no change. Against internal photoemission, the conduction edges of insulators other than silica lay 0.5 eV too low on silicon, on average, and 0.5 eV too high on germanium. Barriers for holes were 0.7 eV too high on average, and Al₂O₃'s and HfO₂'s on silicon 0.9 to 2.3 eV too high. Nine of the alloy channels weren't compared, SiGe among them. The channel's gap, which the barrier for electrons subtracts, is unchecked, as are the density, the permittivity and the bonds.", "properties": {}}, "caveats": ["The potential feels no long-range field, and it sets where the ions near the interface end up, and so the interface's dipole. Melting eight pairs again in r²SCAN moved their mean barriers by up to 0.7 eV, and the standard errors leave that out.", "A stack has a gap if r²SCAN gives it over 0.3 eV at its one k-point. The others are averaged in, and the mean is unsound if they are the majority.", "By our own rule, a cell is partly crystallised if its cations' strongest Bragg peak is over half a perfect crystal's. Glassy ones have 0.15 to 0.4 of it, and some lie between.", "The hybrid's gaps of these glasses can miss those of real films by about 2 eV either way. Silica's is 9.9 eV against a measured 8.9 (Afanas'ev and Stesmans, 2000)."], "percent_of_stacks_with_a_gap": 60.0, "channel_gap_ev": 1.117, "values": {"electron_barrier_ev": 1.732, "hole_barrier_ev": 2.563, "insulator_gap_ev": 5.412, "density_g_cm3": 3.165, "optical_permittivity": 2.971}, "standard_errors_of_sampling": {"electron_barrier_ev": 0.172, "hole_barrier_ev": 0.198, "insulator_gap_ev": 0.133, "density_g_cm3": 0.059, "optical_permittivity": 0.044}, "standard_deviation_between_stacks_ev": 0.527, "with_the_glass_edges_from": {"r2scan": {"electron_barrier_ev": 0.823, "hole_barrier_ev": 1.221}, "hse06": {"electron_barrier_ev": 1.213, "hole_barrier_ev": 1.891}, "dielectric_dependent_pbe0_at_rest": {"electron_barrier_ev": 1.85, "hole_barrier_ev": 2.816}}, "partly_crystallised_but_counted_with_the_rest": {"stacks": "0 of 10", "cells_of_the_glass": "0 of 6"}, "definitions": "The barrier for holes is the channel's valence edge less the insulator's, and that for electrons is the insulator's conduction edge less the channel's. By our own rule, the glass's valence edge passes over one filled level for every 20 anions, which in oxides usually puts it 0.2 to 0.7 eV under the highest, and with nitrogen can put it further. Its conduction edge passes over up to as many empty levels that are spread over fewer than ten atoms.", "run_times": ["r²SCAN and HSE06 on the channel's crystal in our DFT code (8 atoms): 26 s on 16 vCPUs (Intel Xeon).", "melt, quench and vibrations of the glass with PET-MAD, 6 runs (145 atoms): 1,490 to 4,319 s each on 4 vCPUs (AMD EPYC, Intel Xeon).", "r²SCAN relaxation of the glass in our DFT code, 6 runs (145 atoms): 373 to 1,605 s each on 16 vCPUs (AMD EPYC, Intel Xeon).", "levels of the glass in our DFT code, once with HSE06 and twice with dielectric-dependent PBE0, 6 runs (145 atoms): 395 to 650 s each on 16 vCPUs (AMD EPYC, Intel Xeon).", "melt and quench of the insulator on the channel with PET-MAD, 10 runs (262 atoms): 1,441 to 2,461 s each on 16 vCPUs (AMD EPYC).", "r²SCAN relaxation of the stack in our DFT code, 10 runs (262 atoms): 162 to 548 s each on 16 vCPUs (AMD EPYC, Intel Xeon)."]}